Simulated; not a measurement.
{"material": "Fd-3m ZrMo₂(110) on Fm-3m TiN(100)", "family": "joints between two conductors", "design": {"substrate": "TiN", "film": "ZrMo2", "fit": 1}, "method": "One abrupt interface between two stoichiometric slabs in vacuum, at 0 K, with the film strained to the substrate. Indices are on the axes of each space group's standard setting. Each crystal was relaxed beforehand in r²SCAN+rVV10 in VASP. The learned potential PET-MAD ranked its faces and endings, and with D3 chose the arrangement, and but for magnetic metals and some other magnets set the film's thinning and inner displacements and each slab's far face, which DFT holds as they are. r²SCAN+rVV10 in our DFT code (PAW, 480 eV, dipole correction) relaxed up to 6 Å on each side of the interface, and the same atoms of each slab alone, for up to three pairs of endings. The values are those of the pair with the highest work of separation less the cost of its two cuts, which is the potential's less what the bare slabs gain in DFT.", "check_against_measurements": {"summary": "The works were compared with published values for 30 pairs. The 6 pairs of solid elements, whose values rest on estimated surface energies, were 0.27 J/m² off (root mean square), but the 24 of a metal on a carbide, nitride or boride, mostly measured as liquid drops and then raised by 28% (the median by which the solid metals' calculated surface energies exceed their liquids' measured surface tensions), were 1.3 J/m² too high on average, and their differences hardly beat predicting none (1.15 against 1.26 J/m²). The work functions of 41 faces, nearly all of elements, were 0.31 eV off, and 0.11 eV too low on average. Works between other compounds, and the distance, are unchecked. About a fifth of the library was added after this comparison: most of its magnets, ordered alloys and semimetals, every crystal of over 24 atoms, and those with Pr, Nd or a noble gas.", "properties": {"work of separation": {"bar": "missed, with an error in a change of 1.18 J/m², against a bar of 0.45 and 1.44 for predicting no change", "least_change_taken_as_resolved": "1.45 J/m²"}, "contact potential": {"bar": "missed, with an error in a change of 0.41 eV, against a bar of 0.30 and 0.82 for predicting no change", "least_change_taken_as_resolved": "0.45 eV"}}}, "warnings": ["Nothing tests how far the two crystals would react in time, or whether this interface could be grown. Other faces, endings or oxygen contents can give very different values."], "substrate": {"formula": "TiN", "space_group": "Fm-3m", "lattice_lengths_A": [4.233, 4.233, 4.233], "face": "(100)", "cells_in_the_ending": 1, "outer_planes_before_relaxing": "TiN, TiN at 2.1 Å", "on_the_relaxed_bare_face": "each element's outermost atom lies at a depth of 0.0 Å for N and 0.2 Å for Ti", "bare_work_function_eV": 2.84}, "film": {"formula": "ZrMo2", "space_group": "Fd-3m", "lattice_lengths_A": [7.587, 7.587, 7.587], "face": "(110)", "cells_in_the_ending": 1, "outer_planes_before_relaxing": "Zr₂Mo₂, Mo₂ at 1.3 Å, Zr₂Mo₂ at 2.7 Å", "on_the_relaxed_bare_face": "each element's outermost atom lies at a depth of 0.0 Å for Mo and 0.1 Å for Zr", "note": "The lattice lengths are the unstrained crystal's, and the bare levels the strained film's.", "bare_work_function_eV": 3.98}, "fit": "2 cells of ZrMo₂(110) on 9 of TiN(100), with [1-12] along [011], in 80.6 Å² and 168 atoms; the film is strained by +2.5% and −3.4% in the plane and +0.7% along its normal", "values": {"work_of_separation_J_per_m2": 2.97, "shortest_distance_across_A": 2.11, "contact_potential_eV": 1.14}, "standard_errors": {}, "definitions": {"work_of_separation_J_per_m2": "The energy to part the interface into two relaxed slabs, with the film still strained.", "shortest_distance_across_A": "The shortest distance between an atom of the substrate and one of the film.", "contact_potential_eV": "The film's work function less the substrate's, on the bare faces that join."}, "search": ["the learned potential PET-MAD, with D3's dispersion, relaxed 30 placings of 3 pairs of endings, and has a work of separation of 3.08 J/m² for this one", "TiN ends, before relaxing and in one cell of its face, in TiN, TiN at 2.1 Å", "ZrMo₂ ends, before relaxing and in one cell of its face, in Zr₂Mo₂, Mo₂ at 1.3 Å, Zr₂Mo₂ at 2.7 Å"], "other_endings": ["in the same DFT with ZrMo₂ ending in Mo, Zr₂Mo₂ at 1.3 Å, Mo₂ at 2.7 Å (the cut goes through a plane of Mo₂, and leaves it partly filled, with Mo), which ranks 0.40 J/m² behind: contact potential +1.25 eV and work of separation 2.60 J/m², with a bare work function of 4.10 eV for ZrMo₂ and Mo–N nearest across (its joined cell's furthest atom, of Mo, moved 0.98 Å)", "in the same DFT with ZrMo₂ ending in Mo₂, Zr₂Mo₂ at 1.3 Å, Mo₂ at 2.7 Å, which ranks 0.52 J/m² behind: contact potential +0.98 eV and work of separation 2.51 J/m², with a bare work function of 3.82 eV for ZrMo₂ and Mo–N nearest across (its joined cell's furthest atom, of Mo, moved 0.72 Å)"], "bonding": "shortest distance across 2.11 Å (Mo–N, the film's atom first); contacts within 1.17 times their covalent radii and 0.7 Å of both atoms' shortest: Mo–N 3.7 per nm² at 2.11–2.58 Å, Zr–N 5.0 per nm² at 2.22–2.28 Å, Mo–Ti 12.4 per nm² at 2.62–3.65 Å, Zr–Ti 2.5 per nm² at 2.96–2.97 Å", "structure": {"cell_A": [[-8.979, 0.0, 0.0], [-2.993, -8.979, 0.0], [0.0, 0.0, 38.4]], "symbols": "Ti N Ti N Ti N Ti N Ti N Ti N Ti N Ti N Ti N Ti N Ti N Ti N Ti N Ti N Ti N Ti N Ti N Ti N Ti N Ti N Ti N Ti N Ti N Ti N Ti N Ti N Ti N Ti N Ti N Ti N Ti N Ti N Ti N Ti N Ti N Ti N Ti N Ti N Ti N Ti N Ti N Ti N Ti N Ti N Ti N Ti N Ti N Ti N Ti N Ti N Ti N Ti N Ti N Ti N Mo Mo Zr Zr Mo Mo Mo Mo Zr Zr Mo Mo Mo Mo Zr Zr Mo Mo Mo Mo Zr Zr Mo Mo Mo Mo Zr Zr Mo Mo Mo Mo Zr Zr Mo Mo Mo Mo Zr Zr Mo Mo Mo Mo Zr Zr Mo Mo Mo Mo Zr Zr Mo Mo Mo Mo Zr Zr Mo Mo", "substrate_atoms": 108, "positions_from_the_learned_potential_A": [[-7.48, -4.49, 7.07], [-8.98, -5.99, 6.89], [-8.98, -5.99, 9.07], [-7.48, -4.49, 9.05], [-7.48, -4.49, 11.15], [-8.98, -5.99, 11.18], [-8.98, -5.98, 13.27], [-7.48, -4.49, 13.28], [-7.49, -4.47, 15.42], [-8.98, -5.98, 15.33], [-8.97, -6.04, 17.33], [-7.48, -4.56, 17.56], [-7.48, -1.5, 7.07], [-8.98, -2.99, 6.89], [-8.98, -3.0, 9.07], [-7.48, -1.5, 9.05], [-7.48, -1.5, 11.15], [-8.98, -2.99, 11.18], [-8.98, -2.98, 13.31], [-7.48, -1.5, 13.3], [-7.5, -1.52, 15.47], [-8.98, -2.99, 15.45], [-9.04, -3.09, 17.58], [-7.49, -1.55, 17.57], [-4.49, -4.49, 7.07], [-5.98, -5.99, 6.89], [-5.99, -5.99, 9.07], [-4.49, -4.49, 9.05], [-4.49, -4.49, 11.15], [-5.99, -5.99, 11.18], [-5.99, -5.98, 13.28], [-4.49, -4.49, 13.26], [-4.48, -4.46, 15.36], [-5.98, -5.98, 15.32], [-5.99, -5.98, 17.29], [-4.43, -4.51, 17.52], [-4.49, -1.5, 7.07], [-5.98, -2.99, 6.89], [-5.99, -3.0, 9.07], [-4.49, -1.5, 9.05], [-4.49, -1.5, 11.15], [-5.99, -2.99, 11.18], [-5.99, -2.99, 13.3], [-4.49, -1.5, 13.28], [-4.49, -1.49, 15.41], [-5.99, -2.99, 15.43], [-5.9, -3.11, 17.56], [-4.49, -1.49, 17.51], [-7.48, -7.48, 7.07], [-5.98, -0.0, 6.89], [-5.99, -0.0, 9.07], [-7.48, -7.48, 9.05], [-7.48, -7.48, 11.15], [-5.99, -0.0, 11.18], [-5.99, -0.0, 13.28], [-7.48, -7.49, 13.26], [-7.49, -7.5, 15.35], [-6.0, -0.02, 15.37], [-6.0, -0.07, 17.42], [-7.53, -7.45, 17.49], [-10.48, -4.49, 7.07], [-2.99, -5.99, 6.89], [-3.0, -5.99, 9.07], [-10.48, -4.49, 9.05], [-1.5, -4.49, 11.15], [-2.99, -5.99, 11.18], [-2.99, -5.99, 13.28], [-10.47, -4.49, 13.27], [-1.49, -4.47, 15.39], [-2.99, -5.98, 15.33], [-3.0, -5.93, 17.33], [-1.53, -4.52, 17.57], [-1.5, -1.5, 7.07], [-2.99, -2.99, 6.89], [-3.0, -3.0, 9.07], [-1.5, -1.5, 9.05], [-1.5, -1.5, 11.15], [-2.99, -2.99, 11.18], [-2.99, -2.99, 13.28], [-1.49, -1.49, 13.29], [-1.48, -1.47, 15.47], [-2.98, -2.97, 15.37], [-2.98, -2.91, 17.42], [-1.49, -1.44, 17.56], [-4.49, -7.48, 7.07], [-2.99, -0.0, 6.89], [-3.0, -0.0, 9.07], [-4.49, -7.48, 9.05], [-4.49, -7.48, 11.15], [-2.99, -0.0, 11.18], [-5.98, -8.98, 13.29], [-4.49, -7.49, 13.28], [-4.48, -7.5, 15.42], [-5.98, -8.98, 15.42], [-6.07, -8.85, 17.55], [-4.49, -7.41, 17.56], [-10.48, -7.48, 7.07], [-8.98, -0.0, 6.89], [-0.0, -0.0, 9.07], [-10.48, -7.48, 9.05], [-10.48, -7.48, 11.15], [-0.0, -0.0, 11.18], [-8.98, -0.01, 13.31], [-10.48, -7.49, 13.27], [-10.48, -7.5, 15.38], [-8.97, -0.0, 15.45], [-11.91, -8.89, 17.57], [-10.44, -7.45, 17.58], [-5.26, -3.69, 31.51], [-9.73, -3.79, 31.51], [-7.49, -5.42, 30.33], [-7.5, -2.04, 30.33], [-4.5, -1.49, 30.43], [-3.01, -3.73, 30.4], [-9.72, -3.72, 29.05], [-5.27, -3.74, 29.05], [-6.0, -0.92, 27.73], [-3.01, -2.05, 27.73], [-6.0, -5.98, 27.7], [-7.5, -3.73, 27.7], [-5.25, -3.73, 26.37], [-9.74, -3.73, 26.37], [-7.5, -5.41, 25.02], [-7.5, -2.05, 25.02], [-4.51, -1.49, 25.02], [-3.01, -3.73, 25.02], [-9.74, -3.74, 23.68], [-5.26, -3.74, 23.7], [-5.97, -0.83, 22.36], [-3.04, -2.13, 22.36], [-6.0, -5.98, 22.34], [-7.47, -3.68, 22.36], [-5.29, -3.69, 20.97], [-9.7, -3.73, 20.96], [-7.45, -5.18, 19.74], [-7.41, -1.76, 19.78], [-4.5, -1.48, 19.59], [-3.15, -3.99, 19.76], [-11.24, -8.18, 31.51], [-6.74, -8.28, 31.51], [-1.5, -0.93, 30.33], [-4.5, -6.53, 30.33], [-10.48, -5.98, 30.43], [-8.99, -8.22, 30.4], [-6.72, -8.21, 29.05], [-11.26, -8.23, 29.05], [-3.0, -5.41, 27.73], [-9.0, -6.54, 27.73], [-8.99, -1.49, 27.7], [-4.5, -8.22, 27.7], [-11.24, -8.22, 26.37], [-6.75, -8.22, 26.37], [-1.51, -0.92, 25.02], [-4.5, -6.54, 25.02], [-10.49, -5.98, 25.02], [-9.0, -8.22, 25.02], [-6.74, -8.21, 23.7], [-11.24, -8.21, 23.68], [-3.01, -5.44, 22.31], [-8.99, -6.51, 22.31], [-9.0, -1.49, 22.38], [-4.52, -8.28, 22.35], [-11.28, -8.22, 20.96], [-6.72, -8.26, 20.96], [-1.58, -1.22, 19.78], [-4.53, -6.78, 19.74], [-10.48, -5.94, 19.62], [-8.9, -7.95, 19.78]], "relaxed_positions_A": [[-7.48, -4.49, 7.07], [-8.98, -5.99, 6.89], [-8.98, -5.99, 9.07], [-7.48, -4.49, 9.05], [-7.48, -4.49, 11.15], [-8.98, -5.99, 11.18], [-8.98, -5.99, 13.29], [-7.49, -4.49, 13.26], [-7.49, -4.46, 15.39], [-8.99, -5.99, 15.35], [-8.98, -6.03, 17.35], [-7.49, -4.54, 17.59], [-7.48, -1.5, 7.07], [-8.98, -2.99, 6.89], [-8.98, -3.0, 9.07], [-7.48, -1.5, 9.05], [-7.48, -1.5, 11.15], [-8.98, -2.99, 11.18], [-8.98, -2.99, 13.3], [-7.48, -1.5, 13.28], [-7.51, -1.52, 15.45], [-8.99, -2.99, 15.43], [-9.05, -3.09, 17.52], [-7.5, -1.54, 17.58], [-4.49, -4.49, 7.07], [-5.98, -5.99, 6.89], [-5.99, -5.99, 9.07], [-4.49, -4.49, 9.05], [-4.49, -4.49, 11.15], [-5.99, -5.99, 11.18], [-5.99, -5.99, 13.29], [-4.49, -4.48, 13.25], [-4.48, -4.49, 15.34], [-5.99, -5.99, 15.35], [-5.99, -5.99, 17.32], [-4.45, -4.49, 17.53], [-4.49, -1.5, 7.07], [-5.98, -2.99, 6.89], [-5.99, -3.0, 9.07], [-4.49, -1.5, 9.05], [-4.49, -1.5, 11.15], [-5.99, -2.99, 11.18], [-5.99, -3.0, 13.29], [-4.49, -1.5, 13.28], [-4.49, -1.5, 15.41], [-5.99, -3.0, 15.41], [-5.92, -3.1, 17.48], [-4.49, -1.49, 17.53], [-7.48, -7.48, 7.07], [-5.98, -0.0, 6.89], [-5.99, -0.0, 9.07], [-7.48, -7.48, 9.05], [-7.48, -7.48, 11.15], [-5.99, -0.0, 11.18], [-5.99, -0.01, 13.28], [-7.49, -7.49, 13.25], [-7.5, -7.48, 15.34], [-6.0, -0.01, 15.38], [-5.98, -0.07, 17.42], [-7.53, -7.48, 17.51], [-10.48, -4.49, 7.07], [-2.99, -5.99, 6.89], [-3.0, -5.99, 9.07], [-10.48, -4.49, 9.05], [-1.5, -4.49, 11.15], [-2.99, -5.99, 11.18], [-3.0, -5.98, 13.29], [-10.48, -4.49, 13.26], [-1.49, -4.47, 15.37], [-2.99, -5.98, 15.35], [-3.0, -5.94, 17.35], [-1.52, -4.53, 17.56], [-1.5, -1.5, 7.07], [-2.99, -2.99, 6.89], [-3.0, -3.0, 9.07], [-1.5, -1.5, 9.05], [-1.5, -1.5, 11.15], [-2.99, -2.99, 11.18], [-2.99, -2.98, 13.28], [-1.5, -1.49, 13.28], [-1.47, -1.47, 15.45], [-2.98, -2.98, 15.38], [-3.0, -2.92, 17.42], [-1.49, -1.45, 17.58], [-4.49, -7.48, 7.07], [-2.99, -0.0, 6.89], [-3.0, -0.0, 9.07], [-4.49, -7.48, 9.05], [-4.49, -7.48, 11.15], [-2.99, -0.0, 11.18], [-5.98, -8.97, 13.29], [-4.49, -7.49, 13.26], [-4.48, -7.51, 15.39], [-5.99, -8.97, 15.41], [-6.05, -8.87, 17.48], [-4.49, -7.43, 17.59], [-10.48, -7.48, 7.07], [-8.98, -0.0, 6.89], [-0.0, -0.0, 9.07], [-10.48, -7.48, 9.05], [-10.48, -7.48, 11.15], [-0.0, -0.0, 11.18], [-8.98, -0.01, 13.3], [-10.48, -7.49, 13.26], [-10.48, -7.5, 15.37], [-8.97, 0.0, 15.43], [-11.91, -8.88, 17.52], [-10.45, -7.45, 17.57], [-5.25, -3.7, 31.58], [-9.72, -3.79, 31.58], [-7.48, -5.42, 30.4], [-7.49, -2.05, 30.4], [-4.49, -1.5, 30.49], [-3.0, -3.74, 30.47], [-9.71, -3.73, 29.12], [-5.26, -3.75, 29.11], [-5.99, -0.93, 27.79], [-3.0, -2.05, 27.79], [-5.99, -5.98, 27.76], [-7.49, -3.74, 27.76], [-5.25, -3.74, 26.44], [-9.74, -3.74, 26.44], [-7.49, -5.41, 25.09], [-7.49, -2.06, 25.09], [-4.5, -1.49, 25.09], [-3.0, -3.74, 25.09], [-9.73, -3.75, 23.75], [-5.26, -3.75, 23.76], [-5.97, -0.84, 22.4], [-3.02, -2.14, 22.4], [-5.99, -5.98, 22.39], [-7.47, -3.68, 22.38], [-5.25, -3.7, 21.01], [-9.71, -3.74, 21.01], [-7.45, -5.18, 19.77], [-7.42, -1.78, 19.78], [-4.5, -1.49, 19.64], [-3.11, -4.05, 19.78], [-11.24, -8.19, 31.58], [-6.73, -8.28, 31.58], [-1.5, -0.93, 30.4], [-4.5, -6.54, 30.4], [-10.48, -5.98, 30.49], [-8.98, -8.23, 30.47], [-6.72, -8.22, 29.12], [-11.25, -8.24, 29.11], [-3.0, -5.42, 27.79], [-8.99, -6.54, 27.79], [-8.98, -1.49, 27.76], [-4.5, -8.23, 27.76], [-11.23, -8.22, 26.44], [-6.74, -8.23, 26.44], [-1.51, -0.93, 25.09], [-4.5, -6.55, 25.09], [-10.48, -5.98, 25.09], [-8.99, -8.23, 25.09], [-6.73, -8.22, 23.76], [-11.24, -8.22, 23.75], [-3.01, -5.45, 22.35], [-8.98, -6.51, 22.35], [-8.99, -1.49, 22.42], [-4.52, -8.28, 22.38], [-11.26, -8.23, 21.01], [-6.74, -8.27, 21.01], [-1.57, -1.21, 19.78], [-4.54, -6.79, 19.77], [-10.48, -5.97, 19.68], [-8.9, -7.92, 19.79]], "largest_force_eV_per_A": 0.07}, "run_times": ["structure search with the learned potential PET-MAD and D3 (168 atoms): 164 s on 16 vCPUs (Intel Xeon).", "r²SCAN+rVV10 relaxation of a slab in our DFT code, 7 runs (60 to 168 atoms): 63 to 390 s each on 16 vCPUs (AMD EPYC, Intel Xeon).", "r²SCAN+rVV10 single point of a slab in our DFT code, 7 runs (60 to 168 atoms): 41 to 349 s each on 16 vCPUs (AMD EPYC)."]}